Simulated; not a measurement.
{"series": "Fluorite oxides with 4 Sc on cation sites and 4 F on anion sites, in a cell of 32 formula units, stress-free", "what_changes": "the host", "about": "These values are gathered from the members' own records, and the series may have further members that aren't given here. A pair of members is compared in the methods that have both. The methods disagree on it if two put it in opposite orders, each by more than any stated margin, and it's otherwise too close to tell if one is within that margin. Signs are counted likewise. A percentage is null where the mean size is within the margin. Agreement between methods doesn't show that they're right.", "quantities": [{"quantity": "the monoclinic (P2₁/c) phase's energy over the polar phase's, in meV per formula unit", "methods_and_checks": ["DFT, from structures that the learned potential PET-MAD proposed. Each semilocal functional has its own relaxations, and any other method is a single point on those of r²SCAN+rVV10. The nearest checks against measurements follow, for r²SCAN+rVV10. The tetragonal phase's energy over the monoclinic's at 0 K, against the heats of that change in hot HfO2 and ZrO2: 28% too high on 2 values (mark 30%); the change is 98% off. This missed our marks. Whether the dopants with which one lab found a high remanent polarisation (Y, La, Sr, Ba, Nd, Sm and Er) favour polar over monoclinic HfO2, at 6.25%, more than those with a low one (Al, Ga, In, Mg, Co and Ni): 42 of 42 pairs go the right way. This met our marks. The order within either group wasn't tested. Which way HfO2's phases move with more Y, Sr, Ba, Mg or Ce, against experiment: 5 of 6 go the right way. This met our marks. The wrong one is Mg's."], "members": [{"member": "HfO2", "r²SCAN+rVV10": -43.3, "r²SCAN": -60.1, "PBEsol": -59.1, "LDA": -48.5, "HSE06": -69.4}, {"member": "ZrO2", "r²SCAN+rVV10": -31.8, "r²SCAN": -47.8, "PBEsol": -49.9, "LDA": -37.5, "HSE06": -62.0}], "agreement": {"margin": 2.0, "all methods": {"on_each_member's_sign": {"agree": 2, "disagree": 0}, "on_each_pair's_order": {"agree": 1, "disagree": 0}}, "r²SCAN against r²SCAN+rVV10": {"on_each_member's_sign": {"agree": 2, "disagree": 0}, "on_each_pair's_order": {"agree": 1, "disagree": 0}, "mean_difference": -16.4, "mean_absolute_difference_as_percent_of_the_mean_size": 43.7, "mean_absolute_difference_in_changes_between_members_as_percent_of_their_mean_size": 7.0}, "PBEsol against r²SCAN+rVV10": {"on_each_member's_sign": {"agree": 2, "disagree": 0}, "on_each_pair's_order": {"agree": 1, "disagree": 0}, "mean_difference": -17.0, "mean_absolute_difference_as_percent_of_the_mean_size": 45.1, "mean_absolute_difference_in_changes_between_members_as_percent_of_their_mean_size": 20.0}, "LDA against r²SCAN+rVV10": {"on_each_member's_sign": {"agree": 2, "disagree": 0}, "on_each_pair's_order": {"agree": 1, "disagree": 0}, "mean_difference": -5.45, "mean_absolute_difference_as_percent_of_the_mean_size": 14.5, "mean_absolute_difference_in_changes_between_members_as_percent_of_their_mean_size": 4.3}, "HSE06 against r²SCAN+rVV10": {"on_each_member's_sign": {"agree": 2, "disagree": 0}, "on_each_pair's_order": {"agree": 1, "disagree": 0}, "mean_difference": -28.2, "mean_absolute_difference_as_percent_of_the_mean_size": 75.0, "mean_absolute_difference_in_changes_between_members_as_percent_of_their_mean_size": 35.7}}}, {"quantity": "the tetragonal (P4₂/nmc) phase's energy over the polar phase's, in meV per formula unit", "methods_and_checks": ["DFT, from structures that the learned potential PET-MAD proposed. Each semilocal functional has its own relaxations, and any other method is a single point on those of r²SCAN+rVV10. The nearest checks against measurements follow, for r²SCAN+rVV10. The tetragonal phase's energy over the monoclinic's at 0 K, against the heats of that change in hot HfO2 and ZrO2: 28% too high on 2 values (mark 30%); the change is 98% off. This missed our marks. Whether the dopants with which one lab found a high remanent polarisation (Y, La, Sr, Ba, Nd, Sm and Er) favour polar over monoclinic HfO2, at 6.25%, more than those with a low one (Al, Ga, In, Mg, Co and Ni): 42 of 42 pairs go the right way. This met our marks. The order within either group wasn't tested. Which way HfO2's phases move with more Y, Sr, Ba, Mg or Ce, against experiment: 5 of 6 go the right way. This met our marks. The wrong one is Mg's."], "members": [{"member": "HfO2", "note": "Its own record lists a doubt. The cell that is listed as tetragonal is so only on average. It has distorted with the cell's own period, and only 50% of the Hf and Zr that could have eight bonds keep them. An undistorted tetragonal phase would lie higher.", "r²SCAN+rVV10": 51.8, "r²SCAN": 50.9, "PBEsol": 43.8, "LDA": 39.8, "HSE06": 44.7}, {"member": "ZrO2", "note": "Its own record lists a doubt. Of the Hf and Zr that could have eight bonds in the tetragonal cell, fewer keep them in r²SCAN (57%) and PBEsol (57%) than in r²SCAN+rVV10 (89%). So that cell has distorted there, and part of the difference between the functionals is one of structure.", "r²SCAN+rVV10": 34.3, "PBEsol": 30.8, "LDA": 20.2, "HSE06": 36.9}]}, {"quantity": "the polar phase's gap, in eV", "methods_and_checks": ["DFT, from structures that the learned potential PET-MAD proposed. Each semilocal functional has its own relaxations, and any other method is a single point on those of r²SCAN+rVV10. The gap counts a defect's level. The nearest checks against measurements follow. The HSE06 gap, against a film of Hf0.5Zr0.5O2: 6% too high on 1 value (mark 10%). This met our marks."], "members": [{"member": "HfO2", "r²SCAN+rVV10": 4.9, "r²SCAN": 4.89, "PBEsol": 4.32, "LDA": 4.32, "HSE06": 6.11}, {"member": "ZrO2", "r²SCAN+rVV10": 4.45, "r²SCAN": 4.44, "PBEsol": 3.91, "LDA": 3.94, "HSE06": 5.57}], "agreement": {"margin": 0.03, "all methods": {"on_each_member's_sign": {"agree": 2, "disagree": 0}, "on_each_pair's_order": {"agree": 1, "disagree": 0}}, "r²SCAN against r²SCAN+rVV10": {"on_each_member's_sign": {"agree": 2, "disagree": 0}, "on_each_pair's_order": {"agree": 1, "disagree": 0}, "mean_difference": -0.01, "mean_absolute_difference_as_percent_of_the_mean_size": 0.2, "mean_absolute_difference_in_changes_between_members_as_percent_of_their_mean_size": 0.0}, "PBEsol against r²SCAN+rVV10": {"on_each_member's_sign": {"agree": 2, "disagree": 0}, "on_each_pair's_order": {"agree": 1, "disagree": 0}, "mean_difference": -0.56, "mean_absolute_difference_as_percent_of_the_mean_size": 12.0, "mean_absolute_difference_in_changes_between_members_as_percent_of_their_mean_size": 8.9}, "LDA against r²SCAN+rVV10": {"on_each_member's_sign": {"agree": 2, "disagree": 0}, "on_each_pair's_order": {"agree": 1, "disagree": 0}, "mean_difference": -0.545, "mean_absolute_difference_as_percent_of_the_mean_size": 11.7, "mean_absolute_difference_in_changes_between_members_as_percent_of_their_mean_size": 15.6}, "HSE06 against r²SCAN+rVV10": {"on_each_member's_sign": {"agree": 2, "disagree": 0}, "on_each_pair's_order": {"agree": 1, "disagree": 0}, "mean_difference": 1.17, "mean_absolute_difference_as_percent_of_the_mean_size": 24.9, "mean_absolute_difference_in_changes_between_members_as_percent_of_their_mean_size": 20.0}}}, {"quantity": "the barrier to uniform reversal by the tetragonal structure, in meV per formula unit", "methods_and_checks": ["DFT, from structures that the learned potential PET-MAD proposed. Each semilocal functional has its own relaxations, and any other method is a single point on those of r²SCAN+rVV10. A barrier is its top over the starting state, so it leaves out the larger climb from any lower structure on the way. Barriers have no measured values. The nearest checks against measurements follow, for r²SCAN+rVV10. The steepest slope of a uniform reversal's energy against its polarisation, on the route where it's least, against the coercive fields along c of (111) HfO2 films with Ce, Y or Zr: 7.7 times as large on 5 values (mark 50%). This missed our marks. Films switch by nuclei and moving walls."], "members": [{"member": "HfO2", "r²SCAN+rVV10": 86.6, "r²SCAN": 85.4, "PBEsol": 80.1, "LDA": 77.5, "HSE06": 80.6}, {"member": "ZrO2", "r²SCAN+rVV10": 51.9, "r²SCAN": 51.3, "PBEsol": 48.8, "LDA": 43.8, "HSE06": 50.1}], "agreement": {"margin": 2.0, "all methods": {"on_each_member's_sign": {"agree": 2, "disagree": 0}, "on_each_pair's_order": {"agree": 1, "disagree": 0}}, "r²SCAN against r²SCAN+rVV10": {"on_each_member's_sign": {"agree": 2, "disagree": 0}, "on_each_pair's_order": {"agree": 1, "disagree": 0}, "mean_difference": -0.9, "mean_absolute_difference_as_percent_of_the_mean_size": 1.3, "mean_absolute_difference_in_changes_between_members_as_percent_of_their_mean_size": 1.7}, "PBEsol against r²SCAN+rVV10": {"on_each_member's_sign": {"agree": 2, "disagree": 0}, "on_each_pair's_order": {"agree": 1, "disagree": 0}, "mean_difference": -4.8, "mean_absolute_difference_as_percent_of_the_mean_size": 6.9, "mean_absolute_difference_in_changes_between_members_as_percent_of_their_mean_size": 9.8}, "LDA against r²SCAN+rVV10": {"on_each_member's_sign": {"agree": 2, "disagree": 0}, "on_each_pair's_order": {"agree": 1, "disagree": 0}, "mean_difference": -8.6, "mean_absolute_difference_as_percent_of_the_mean_size": 12.4, "mean_absolute_difference_in_changes_between_members_as_percent_of_their_mean_size": 2.9}, "HSE06 against r²SCAN+rVV10": {"on_each_member's_sign": {"agree": 2, "disagree": 0}, "on_each_pair's_order": {"agree": 1, "disagree": 0}, "mean_difference": -3.9, "mean_absolute_difference_as_percent_of_the_mean_size": 5.6, "mean_absolute_difference_in_changes_between_members_as_percent_of_their_mean_size": 12.1}}}, {"quantity": "the barrier to uniform reversal across the cation planes, in meV per formula unit", "methods_and_checks": ["DFT, from structures that the learned potential PET-MAD proposed. Each semilocal functional has its own relaxations, and any other method is a single point on those of r²SCAN+rVV10. A barrier is its top over the starting state, so it leaves out the larger climb from any lower structure on the way. Barriers have no measured values. The nearest checks against measurements follow, for r²SCAN+rVV10. The steepest slope of a uniform reversal's energy against its polarisation, on the route where it's least, against the coercive fields along c of (111) HfO2 films with Ce, Y or Zr: 7.7 times as large on 5 values (mark 50%). This missed our marks. Films switch by nuclei and moving walls."], "members": [{"member": "HfO2", "r²SCAN+rVV10": 145.7, "r²SCAN": 155.9, "PBEsol": 145.7, "LDA": 145.4, "HSE06": 170.3}, {"member": "ZrO2", "r²SCAN+rVV10": 114.6, "r²SCAN": 124.3, "PBEsol": 117.4, "LDA": 117.2, "HSE06": 141.4}], "agreement": {"margin": 2.0, "all methods": {"on_each_member's_sign": {"agree": 2, "disagree": 0}, "on_each_pair's_order": {"agree": 1, "disagree": 0}}, "r²SCAN against r²SCAN+rVV10": {"on_each_member's_sign": {"agree": 2, "disagree": 0}, "on_each_pair's_order": {"agree": 1, "disagree": 0}, "mean_difference": 9.95, "mean_absolute_difference_as_percent_of_the_mean_size": 7.6, "mean_absolute_difference_in_changes_between_members_as_percent_of_their_mean_size": 1.6}, "PBEsol against r²SCAN+rVV10": {"on_each_member's_sign": {"agree": 2, "disagree": 0}, "on_each_pair's_order": {"agree": 1, "disagree": 0}, "mean_difference": 1.4, "mean_absolute_difference_as_percent_of_the_mean_size": 1.1, "mean_absolute_difference_in_changes_between_members_as_percent_of_their_mean_size": 9.0}, "LDA against r²SCAN+rVV10": {"on_each_member's_sign": {"agree": 2, "disagree": 0}, "on_each_pair's_order": {"agree": 1, "disagree": 0}, "mean_difference": 1.15, "mean_absolute_difference_as_percent_of_the_mean_size": 1.1, "mean_absolute_difference_in_changes_between_members_as_percent_of_their_mean_size": 9.3}, "HSE06 against r²SCAN+rVV10": {"on_each_member's_sign": {"agree": 2, "disagree": 0}, "on_each_pair's_order": {"agree": 1, "disagree": 0}, "mean_difference": 25.7, "mean_absolute_difference_as_percent_of_the_mean_size": 19.7, "mean_absolute_difference_in_changes_between_members_as_percent_of_their_mean_size": 7.1}}}, {"quantity": "the barrier on the lowest free path found, in meV per formula unit", "methods_and_checks": ["DFT, from structures that the learned potential PET-MAD proposed. Each semilocal functional has its own relaxations, and any other method is a single point on those of r²SCAN+rVV10. A barrier is its top over the starting state, so it leaves out the larger climb from any lower structure on the way. On a free path the rows of atoms needn't reverse in step, so its barrier depends on the cell's size. The main method is r²SCAN+rVV10. The other methods have only the saddle that is highest in the main one. Barriers have no measured values. The nearest checks against measurements follow, for r²SCAN+rVV10. The steepest slope of a uniform reversal's energy against its polarisation, on the route where it's least, against the coercive fields along c of (111) HfO2 films with Ce, Y or Zr: 7.7 times as large on 5 values (mark 50%). This missed our marks. Films switch by nuclei and moving walls."], "members": [{"member": "HfO2", "r²SCAN+rVV10": 48.7, "r²SCAN": 52.5, "PBEsol": 48.0, "LDA": 47.0, "HSE06": 57.2}, {"member": "ZrO2", "r²SCAN+rVV10": 44.1, "r²SCAN": 48.3, "PBEsol": 44.4, "LDA": 44.4, "HSE06": 54.2}], "agreement": {"margin": 2.0, "all methods": {"on_each_member's_sign": {"agree": 2, "disagree": 0}, "on_each_pair's_order": {"agree": 1, "disagree": 0}}, "r²SCAN against r²SCAN+rVV10": {"on_each_member's_sign": {"agree": 2, "disagree": 0}, "on_each_pair's_order": {"agree": 1, "disagree": 0}, "mean_difference": 4.0, "mean_absolute_difference_as_percent_of_the_mean_size": 8.6, "mean_absolute_difference_in_changes_between_members_as_percent_of_their_mean_size": 8.7}, "PBEsol against r²SCAN+rVV10": {"on_each_member's_sign": {"agree": 2, "disagree": 0}, "on_each_pair's_order": {"agree": 1, "disagree": 0}, "mean_difference": -0.2, "mean_absolute_difference_as_percent_of_the_mean_size": 1.1, "mean_absolute_difference_in_changes_between_members_as_percent_of_their_mean_size": 21.7}, "LDA against r²SCAN+rVV10": {"on_each_member's_sign": {"agree": 2, "disagree": 0}, "on_each_pair's_order": {"agree": 1, "disagree": 0}, "mean_difference": -0.7, "mean_absolute_difference_as_percent_of_the_mean_size": 2.2, "mean_absolute_difference_in_changes_between_members_as_percent_of_their_mean_size": 43.5}, "HSE06 against r²SCAN+rVV10": {"on_each_member's_sign": {"agree": 2, "disagree": 0}, "on_each_pair's_order": {"agree": 1, "disagree": 0}, "mean_difference": 9.3, "mean_absolute_difference_as_percent_of_the_mean_size": 20.0, "mean_absolute_difference_in_changes_between_members_as_percent_of_their_mean_size": 34.8}}}, {"quantity": "the polarisation that reverses by the tetragonal structure, in μC/cm²", "methods_and_checks": ["DFT, from structures that the learned potential PET-MAD proposed. Each semilocal functional has its own relaxations, and any other method is a single point on those of r²SCAN+rVV10. The nearest checks against measurements follow, for r²SCAN+rVV10. The polarisation by the tetragonal route, against spontaneous ones inferred from Y-doped HfO2 films: 12% off on 3 values (mark 20%). This met our marks. That polarisation, against √3 times the remanent one of (111) HfO2 films with Ce, Y or Zr: 2.1 times as large on 5 values (mark 20%); the changes are 46% off; 2 of 2 go the right way. This missed our marks. A remanent value counts only the part of a film that is polar and switches."], "members": [{"member": "HfO2", "r²SCAN+rVV10": 49.3, "r²SCAN": 47.8, "PBEsol": 49.7, "LDA": 51.9}, {"member": "ZrO2", "r²SCAN+rVV10": 48.9, "r²SCAN": 47.2, "PBEsol": 49.5, "LDA": 51.2}], "agreement": {"margin": 0.3, "all methods": {"on_each_member's_sign": {"agree": 2, "disagree": 0}, "on_each_pair's_order": {"agree": 0, "disagree": 0, "too_close_to_tell": 1}}, "r²SCAN against r²SCAN+rVV10": {"on_each_member's_sign": {"agree": 2, "disagree": 0}, "on_each_pair's_order": {"agree": 1, "disagree": 0}, "mean_difference": -1.6, "mean_absolute_difference_as_percent_of_the_mean_size": 3.3, "mean_absolute_difference_in_changes_between_members_as_percent_of_their_mean_size": 50.0}, "PBEsol against r²SCAN+rVV10": {"on_each_member's_sign": {"agree": 2, "disagree": 0}, "on_each_pair's_order": {"agree": 0, "disagree": 0, "too_close_to_tell": 1}, "mean_difference": 0.5, "mean_absolute_difference_as_percent_of_the_mean_size": 1.0, "mean_absolute_difference_in_changes_between_members_as_percent_of_their_mean_size": 50.0}, "LDA against r²SCAN+rVV10": {"on_each_member's_sign": {"agree": 2, "disagree": 0}, "on_each_pair's_order": {"agree": 1, "disagree": 0}, "mean_difference": 2.45, "mean_absolute_difference_as_percent_of_the_mean_size": 5.0, "mean_absolute_difference_in_changes_between_members_as_percent_of_their_mean_size": 75.0}}}, {"quantity": "the polarisation that reverses across the cation planes, in μC/cm²", "methods_and_checks": ["DFT, from structures that the learned potential PET-MAD proposed. Each semilocal functional has its own relaxations, and any other method is a single point on those of r²SCAN+rVV10. The nearest checks against measurements follow, for r²SCAN+rVV10. The polarisation by the tetragonal route, against spontaneous ones inferred from Y-doped HfO2 films: 12% off on 3 values (mark 20%). This met our marks. That polarisation, against √3 times the remanent one of (111) HfO2 films with Ce, Y or Zr: 2.1 times as large on 5 values (mark 20%); the changes are 46% off; 2 of 2 go the right way. This missed our marks. A remanent value counts only the part of a film that is polar and switches."], "members": [{"member": "HfO2", "r²SCAN+rVV10": 64.2, "r²SCAN": 65.2, "PBEsol": 64.0, "LDA": 63.8}, {"member": "ZrO2", "r²SCAN+rVV10": 62.5, "r²SCAN": 63.6, "PBEsol": 62.5, "LDA": 62.6}], "agreement": {"margin": 0.3, "all methods": {"on_each_member's_sign": {"agree": 2, "disagree": 0}, "on_each_pair's_order": {"agree": 1, "disagree": 0}}, "r²SCAN against r²SCAN+rVV10": {"on_each_member's_sign": {"agree": 2, "disagree": 0}, "on_each_pair's_order": {"agree": 1, "disagree": 0}, "mean_difference": 1.05, "mean_absolute_difference_as_percent_of_the_mean_size": 1.7, "mean_absolute_difference_in_changes_between_members_as_percent_of_their_mean_size": 5.9}, "PBEsol against r²SCAN+rVV10": {"on_each_member's_sign": {"agree": 2, "disagree": 0}, "on_each_pair's_order": {"agree": 1, "disagree": 0}, "mean_difference": -0.1, "mean_absolute_difference_as_percent_of_the_mean_size": 0.2, "mean_absolute_difference_in_changes_between_members_as_percent_of_their_mean_size": 11.8}, "LDA against r²SCAN+rVV10": {"on_each_member's_sign": {"agree": 2, "disagree": 0}, "on_each_pair's_order": {"agree": 1, "disagree": 0}, "mean_difference": -0.15, "mean_absolute_difference_as_percent_of_the_mean_size": 0.4, "mean_absolute_difference_in_changes_between_members_as_percent_of_their_mean_size": 29.4}}}]}